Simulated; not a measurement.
{"formula": "NiPdCuAl", "space_group": "F-43m", "property": "orbital make-up of the electronic states", "method": {"name": "r²SCAN, with Löwdin's projections of the states", "program": "our DFT code", "known_error": "In our tests on 61 crystals, our DFT code and VASP agreed within 0.05 eV on a centre and 1 point on a share nine times in ten, but another choice of orbitals often changes a share by 10 to 60% of itself, and typically moves a centre by 0.1 eV, or by 0.3 for an early metal's d and 0.7 for a metal's p."}, "notes": ["Our DFT code projects the states on free atoms' orbitals, made orthogonal by Löwdin's method, and our own script averages over energy, so counts and shares are approximate.", "A shell's centre is the mean energy of the middle 80% of its filled states, over all its element's atoms, and its marks are the means around their 10% and 90% points. Its count includes its share of the bonds, so a formally empty shell has one too.", "Energies are from the Fermi level, and states are counted down to −12 eV, or −17 for Al 3p. A shell may have gaps between its marks, so its centre is a mean and needn't be a level. Weight in a distant band can pull a mark far out, and the centre too.", "Densities of states are of both spins, and are converged to about 5%, except beside narrow peaks and in dips. Those at the Fermi level are averaged over about 0.1 eV, so beside a steep edge they take in its tail.", "The rest of the states lies in shells that aren't named, such as most elements' outer s, or in no orbital, as between the atoms. Most metals' empty p shells aren't projected on, so their neighbours' counts and shares take in part of that weight."], "structure": {"cell": {"a": 5.848}, "sites": [["Ni", "4a", 0, 0, 0], ["Pd", "4b", 0.5, 0.5, 0.5], ["Cu", "4c", 0.25, 0.25, 0.25], ["Al", "4d", 0.75, 0.75, 0.75]], "relaxed_in": "r²SCAN", "starting_structure": "a calculated one from the Alexandria database"}, "values": {"filled_shells": {"Ni 3d": {"electrons_per_atom": 9.0, "centre_eV": -1.75, "lower_mark_eV": -3.6, "upper_mark_eV": -0.9}, "Pd 4d": {"electrons_per_atom": 9.4, "centre_eV": -4.0, "lower_mark_eV": -5.7, "upper_mark_eV": -1.7}, "Cu 3d": {"electrons_per_atom": 9.7, "centre_eV": -2.88, "lower_mark_eV": -4.5, "upper_mark_eV": -1.5}, "Al 3p": {"electrons_per_atom": 2.4, "centre_eV": -4.02, "lower_mark_eV": -6.9, "upper_mark_eV": -1.0}}, "states_at_the_fermi_level_per_eV_per_atom": 0.5, "mean_states_per_eV_per_atom_in_ranges_from_the_fermi_level": {"−1.5 to 0 eV": 1.01, "−0.3 to 0 eV": 0.5, "0 to 0.3 eV": 0.44, "0 to 1.5 eV": 0.34}, "shares_at_the_fermi_level_percent": {"Ni 3d": 40, "Al 3p": 23, "Pd 4d": 15, "Cu 3d": 5, "the rest": 16}, "states_at_the_fermi_level_per_eV_per_atom_of_its_element": {"Ni 3d": 0.8, "Pd 4d": 0.31, "Cu 3d": 0.11, "Al 3p": 0.46}}, "ground_state": {"method": "r²SCAN", "program": "our DFT code", "energy_above_hull_meV_per_atom": 63, "magnetic_order": "none"}, "notes_on_the_results": {"notes": ["Within 1.5 eV of the Fermi level the density of states, per eV and atom and averaged over about 0.1 eV, is highest (2.63) at −1.25 eV. It stays above half of that from −1.38 to −0.93 eV. Within 1.5 eV of the Fermi level it is lowest (0.22) at −0.45 eV."]}, "run_times": {"this_property": ["Our DFT code, r²SCAN single point with density of states (4 atoms, 11×11×11 k-mesh, 19×19×19 k-mesh for the density of states): 21 s on 4 vCPUs (Intel Xeon)."]}}